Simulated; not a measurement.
{"layers_of": "NO", "formula": "NO", "series": "Only the coverage changes.", "face": "CoSi₂(110)", "about": "Part of a network of reactions for the thermal atomic layer deposition of CoSi2 on itself. The slab was cut from the crystal at rev-vdW-DF2's lattice (a = 5.349 Å), and is 7.6 Å thick, with its lowest 60% of atoms held and Co and Si outermost. In rev-vdW-DF2 its surface energy is 16% above that of the lowest face that was tried, (111), at chemical potentials midway between those of the film's equilibria with its two neighbouring solids. In rev-vdW-DF2's tests of this slab with Cl, CO and an adatom, a finer k-mesh than the energies' moved an energy of adsorption by up to 0.03 eV (1.8%), a wider cell (where the site was the same) by 0.02 eV (1.3%), and more held layers by 0.03 eV (1.8%), where the percentages are of those energies' mean size.", "method": "Plane-wave PAW DFT in our DFT code. rev-vdW-DF2 made the structures and vibrations, from starts that learned potentials proposed, and r²SCAN+rVV10, optB88-vdW and RPBE are single points on those structures. optB88-vdW is close kin to rev-vdW-DF2, so their agreement shows little. RPBE has no dispersion, so it binds large fragments too weakly, to the slab and to each other. A star marks what is adsorbed. Energies are electronic, with no zero-point energy unless they say so. PET-MAD ran with D3 dispersion. The slab is Co30Si60, with its lowest 54 atoms held, in a cell of 1.21 nm² by 25 Å, with a dipole correction. Its k-mesh is 2×2 shifted for structures and 3×3 shifted for energies, which are extrapolated from a Gaussian smearing of 0.2 eV. Each energy had a search for lower electronic states. rev-vdW-DF2's also tested for a magnet, and the other methods have spin only where it found one. Each layer is the lowest that was found with every copy whole and touching the slab, and with no atom of the slab over about 1.8 Å from its site. It has to repeat with the cell, so an order that doesn't fit is missed. Copies may not come within bonding distance, of about 1.25 single bonds, except by metal, Si or B atoms, or as bare P. Nothing here tests a layer against breaking up, or against a compound of the film.", "known_errors": ["Against 9 binding energies of H, O and small molecules on Ru, Rh and Ir, derived from measurements, the mean absolute error was 0.33 eV (29% of the mean size) in rev-vdW-DF2, 0.49 (43%) in r²SCAN+rVV10, 0.33 (29%) in optB88-vdW and 0.29 (25%) in RPBE. In rev-vdW-DF2, all of them were too strong. RPBE's error is mostly that of NH₃ and two alkanes, which it binds too weakly or not at all. In rev-vdW-DF2, 7 differences between them of over 0.2 eV (0.61 on average) were 25% off, and 100% had the right sign. So rev-vdW-DF2 missed our pass mark (0.2 eV and 25%, with differences under 50% off and 85% right in sign). Trends between faces are barely tested. No measured case had a halogen, a precursor or a large ligand, or was on Mo or a compound.", "Against the 7 densest layers seen in vacuum on Ru and Rh, the mean absolute error was 0.10 of a layer (17% of the mean size) in rev-vdW-DF2, 0.14 (23%) in r²SCAN+rVV10, 0.10 (17%) in optB88-vdW and 0.08 (14%) in RPBE. Ours end where one more molecule binds by under 30 kT, partly at assumed temperatures, and Cl's and Br's were 56% and 31% too dense in rev-vdW-DF2, though slow sticking may limit the measured ones. Against 2 measured falls of binding with coverage on Ru, the mean absolute error was 0.18 eV (41% of the mean size) in rev-vdW-DF2, 0.15 (34%) in r²SCAN+rVV10, 0.18 (40%) in optB88-vdW and 0.07 (16%) in RPBE. So rev-vdW-DF2 met our pass mark (20% in the layers, and 0.2 eV and 50% in the falls). No measured case was of a large ligand, or on Mo or a compound.", "For 42 random fragments and faces, a search twice as long from another seed differed by 0.010 eV a copy on average over 216 counts (4% of their mean change with coverage), and 0.24 at worst, where no atom of the slab had moved by over 0.8 Å. Where one had, it was 0.037 eV a copy on average over 69 counts (11% of their mean change with coverage), and 0.23 at worst.", "In 54 random cases with no spin in the narrower cells, VASP's r²SCAN+rVV10 gave the changes in a copy's mean energy with coverage within 0.011 eV of this program's on average (2.4% of their mean size), and 0.05 eV at worst."], "search": "At each count the learned potential PET-MAD began 48 to 96 relaxations, of ordered and random arrangements and of changes to the lowest. Another learned potential also ranked the lowest, with short anneals. DFT relaxed up to 5 of each count, and a lower one may exist.", "reaction": "NO(g) → NO*", "how_to_read": "A further copy's energy is the mean for those added since the row before. Structures have z from the clean slab's highest atom. Only the last listed copy vibrates, with everything else still, and it needn't be a typical one.", "clean_face_in_rev-vdW-DF2": {"sides_Å": [[11.35, 0.0], [-3.78, 10.7]], "repeats_of_its_smallest_cell": 6, "work_function_eV": 5.09, "highest_atoms_Å": "Co 0.63 6.24 -1.92; Co 5.67 8.02 -1.92; Co 1.89 2.67 -1.93; Co 6.94 4.46 -1.93; Co -0.63 9.81 -1.93; Co 8.20 0.89 -1.92; Si 1.27 8.47 -1.87; Si 6.31 10.26 -1.87; Si 2.53 4.91 -1.87; Si 7.57 6.69 -1.87; Si 3.79 1.34 -1.87; Si 8.84 3.12 -1.87; Si -1.27 7.58 -1.87; Si 3.77 9.36 -1.87; Si -0.01 4.01 -1.87; Si 5.03 5.79 -1.87; Si 1.25 0.44 -1.87; Si 6.29 2.23 -1.87; Co -2.52 7.13 0.00; Co 2.52 8.92 0.00; Co -1.26 3.57 0.00; Co 3.78 5.35 0.00; Co 0.00 0.00 0.00; Co 5.04 1.78 0.00; Si -0.63 5.80 -0.04; Si 4.41 7.58 -0.04; Si 0.64 2.23 -0.03; Si 5.68 4.01 -0.04; Si -1.88 9.37 -0.03; Si 6.94 0.45 -0.04; Si 1.89 6.68 -0.04; Si 6.93 8.47 -0.04; Si 3.15 3.12 -0.03; Si 8.19 4.90 -0.03; Si 0.62 10.25 -0.03; Si 9.45 1.33 -0.04"}, "layers": [{"copies": 1, "per_nm²": 0.8, "each_further_copy_eV": {"rev-vdW-DF2": -2.17, "r²SCAN+rVV10": -2.12, "optB88-vdW": -2.15, "RPBE": -1.78, "range": "0.39 eV, 19% of their mean size (0.05 eV without RPBE)", "signs": "agree"}, "in_rev-vdW-DF2": {"copies_by_their_bonds": {"N to 1 Co": 1}, "bonds_to_the_slab_Å": {"N–Co": "1.66"}, "mean_bader_charge_e": -0.27, "work_function_eV": 5.07, "largest_move_of_a_slab_atom_Å": 0.3, "the_last_copy's_wavenumbers_cm-1": "46 53 400 414 485 1807", "structure_Å": "N 3.78 5.35 1.95; O 3.78 5.36 3.12"}}, {"copies": 4, "per_nm²": 3.3, "each_further_copy_eV": {"rev-vdW-DF2": -2.19, "r²SCAN+rVV10": -2.17, "optB88-vdW": -2.15, "RPBE": -1.78, "range": "0.41 eV, 20% of their mean size (0.04 eV without RPBE)", "signs": "agree"}, "mean_of_all_copies_eV": {"rev-vdW-DF2": -2.18, "r²SCAN+rVV10": -2.16, "optB88-vdW": -2.15, "RPBE": -1.78}, "in_rev-vdW-DF2": {"copies_by_their_bonds": {"N to 1 Co": 4}, "bonds_to_the_slab_Å": {"N–Co": "1.66"}, "to_the_nearest_other_copy_Å": "3.86", "mean_bader_charge_e": -0.28, "work_function_eV": 5.02, "largest_move_of_a_slab_atom_Å": 0.29, "the_last_copy's_wavenumbers_cm-1": "46 53 402 414 487 1798", "structure_Å": "N 2.46 8.94 1.94; O 2.43 8.93 3.10; N 10.03 3.59 1.94; O 10.00 3.58 3.10; N 3.84 5.33 1.94; O 3.87 5.34 3.10; N -3.72 10.68 1.94; O -3.69 10.69 3.10"}}, {"copies": 6, "per_nm²": 4.9, "each_further_copy_eV": {"rev-vdW-DF2": -2.08, "r²SCAN+rVV10": -2.18, "optB88-vdW": -2.04, "RPBE": -1.44, "range": "0.74 eV, 38% of their mean size (0.14 eV without RPBE)", "signs": "agree"}, "mean_of_all_copies_eV": {"rev-vdW-DF2": -2.15, "r²SCAN+rVV10": -2.17, "optB88-vdW": -2.11, "RPBE": -1.67}, "in_rev-vdW-DF2": {"copies_by_their_bonds": {"N to 1 Co": 5, "N to 1 Co and 1 Si; O to 1 Si": 1}, "bonds_to_the_slab_Å": {"N–Co": "1.65 to 1.99", "N–Si": "1.74", "O–Si": "1.77"}, "to_the_nearest_other_copy_Å": "2.92 to 3.79", "mean_bader_charge_e": -0.52, "work_function_eV": 5.07, "largest_move_of_a_slab_atom_Å": 0.34, "the_last_copy_is_bonded": "N to 1 Co", "the_last_copy's_wavenumbers_cm-1": "46 59 406 428 491 1809", "structure_Å": "N 4.96 1.84 1.96; O 4.93 1.86 3.12; N 6.53 9.26 1.14; O 5.12 8.99 1.22; N 2.28 8.92 1.88; O 2.14 8.88 3.04; N 4.05 5.61 1.94; O 4.25 5.75 3.08; N 10.14 3.60 1.96; O 10.17 3.65 3.12; N -2.48 7.11 1.89; O -2.57 7.17 3.05"}}, {"copies": 8, "per_nm²": 6.6, "each_further_copy_eV": {"rev-vdW-DF2": -2.19, "r²SCAN+rVV10": -2.17, "optB88-vdW": -2.15, "RPBE": -1.61, "range": "0.58 eV, 29% of their mean size (0.04 eV without RPBE)", "signs": "agree"}, "mean_of_all_copies_eV": {"rev-vdW-DF2": -2.16, "r²SCAN+rVV10": -2.17, "optB88-vdW": -2.12, "RPBE": -1.65}, "in_rev-vdW-DF2": {"copies_by_their_bonds": {"N to 1 Co": 6, "N to 2 Si": 2}, "bonds_to_the_slab_Å": {"N–Co": "1.66 to 1.67", "N–Si": "1.84"}, "to_the_nearest_other_copy_Å": "2.30 to 3.44", "mean_bader_charge_e": -0.53, "work_function_eV": 5.26, "largest_move_of_a_slab_atom_Å": 0.28, "the_last_copy_is_bonded": "N to 2 Si", "the_last_copy's_wavenumbers_cm-1": "159 219 331 394 636 1217", "structure_Å": "N 0.11 0.05 1.90; O 0.30 0.12 3.04; N 3.92 5.44 1.92; O 4.05 5.52 3.08; N 9.95 3.48 1.92; O 9.83 3.40 3.08; N 5.17 1.79 1.92; O 5.30 1.81 3.07; N -2.65 7.12 1.92; O -2.78 7.11 3.07; N 2.41 8.86 1.90; O 2.22 8.80 3.04; N 5.57 8.32 1.11; O 5.43 8.72 2.30; N 8.30 0.59 1.11; O 8.44 0.19 2.30"}}, {"copies": 10, "per_nm²": 8.2, "each_further_copy_eV": {"rev-vdW-DF2": -2.05, "r²SCAN+rVV10": -2.28, "optB88-vdW": -2.04, "RPBE": -1.36, "range": "0.92 eV, 48% of their mean size (0.24 eV without RPBE)", "signs": "agree"}, "mean_of_all_copies_eV": {"rev-vdW-DF2": -2.14, "r²SCAN+rVV10": -2.19, "optB88-vdW": -2.1, "RPBE": -1.59}, "in_rev-vdW-DF2": {"copies_by_their_bonds": {"N to 1 Co": 6, "N to 2 Si": 4}, "bonds_to_the_slab_Å": {"N–Co": "1.66 to 1.67", "N–Si": "1.83 to 1.84"}, "to_the_nearest_other_copy_Å": "2.32 to 3.33", "mean_bader_charge_e": -0.67, "work_function_eV": 5.63, "moment_of_the_cell_μB": 1.54, "largest_move_of_a_slab_atom_Å": 0.28, "the_last_copy_is_bonded": "N to 2 Si", "the_last_copy's_wavenumbers_cm-1": "154 219 332 390 631 1220", "structure_Å": "N 3.83 5.47 1.87; O 3.85 5.60 3.02; N 5.18 1.76 1.87; O 5.30 1.73 3.02; N -2.62 7.18 1.90; O -2.69 7.25 3.06; N 1.90 2.73 1.18; O 1.88 2.81 2.44; N -1.40 3.46 1.87; O -1.51 3.36 3.01; N 6.92 4.51 1.12; O 6.90 4.58 2.38; N -3.64 10.73 1.87; O -3.45 10.79 3.01; N 8.29 0.60 1.11; O 8.44 0.19 2.30; N 2.41 8.87 1.90; O 2.23 8.81 3.05; N 5.58 8.29 1.11; O 5.44 8.70 2.29"}}, {"copies": 12, "per_nm²": 9.9, "each_further_copy_eV": {"rev-vdW-DF2": -1.95, "r²SCAN+rVV10": -1.97, "optB88-vdW": -1.92, "RPBE": -1.17, "range": "0.80 eV, 46% of their mean size (0.05 eV without RPBE)", "signs": "agree"}, "mean_of_all_copies_eV": {"rev-vdW-DF2": -2.11, "r²SCAN+rVV10": -2.15, "optB88-vdW": -2.07, "RPBE": -1.52}, "in_rev-vdW-DF2": {"copies_by_their_bonds": {"N to 2 Si": 6, "N to 1 Co": 6}, "bonds_to_the_slab_Å": {"N–Co": "1.67", "N–Si": "1.83 to 1.84"}, "to_the_nearest_other_copy_Å": "2.31 to 3.32", "mean_bader_charge_e": -0.76, "work_function_eV": 5.9, "moment_of_the_cell_μB": 1.04, "largest_move_of_a_slab_atom_Å": 0.22, "the_last_copy_is_bonded": "N to 2 Si", "the_last_copy's_wavenumbers_cm-1": "155 213 331 398 621 1231", "structure_Å": "N 5.67 8.02 1.18; O 5.67 8.03 2.43; N 0.54 6.57 1.14; O 0.40 6.94 2.33; N 7.03 4.13 1.14; O 7.16 3.76 2.33; N 0.00 0.00 1.87; O 0.01 0.00 3.03; N -1.06 3.70 1.85; O -0.82 3.84 2.97; N 2.73 9.05 1.85; O 2.97 9.18 2.97; N 8.10 1.22 1.14; O 7.96 1.59 2.33; N 1.89 2.68 1.18; O 1.89 2.68 2.43; N 3.79 5.35 1.87; O 3.79 5.35 3.03; N 4.84 1.65 1.85; O 4.59 1.51 2.97; N -2.73 6.99 1.85; O -2.97 6.86 2.97; N -0.54 9.48 1.14; O -0.40 9.11 2.33"}}, {"copies": 13, "per_nm²": 10.7, "mean_of_all_copies_eV": {"rev-vdW-DF2": -2.0, "r²SCAN+rVV10": -2.03, "optB88-vdW": -1.97, "RPBE": -1.35}, "in_rev-vdW-DF2": {"copies_by_their_bonds": {"N to 2 Si": 6, "N to 1 Co": 6, "N to 1 Co and 2 Si; O to 1 Si": 1}, "bonds_to_the_slab_Å": {"N–Co": "1.67 to 1.92", "N–Si": "1.80 to 1.93", "O–Si": "1.72"}, "to_the_nearest_other_copy_Å": "2.17 to 3.06", "mean_bader_charge_e": -0.86, "work_function_eV": 5.92, "moment_of_the_cell_μB": 0.72, "largest_move_of_a_slab_atom_Å": 1.24, "the_last_copy_is_bonded": "N to 2 Si", "the_last_copy's_wavenumbers_cm-1": "185 211 340 423 635 1251", "structure_Å": "N 2.34 2.02 1.27; O 2.58 1.72 2.47; N 5.38 1.94 1.81; O 5.72 2.13 2.90; N -2.44 7.29 1.92; O -2.43 7.41 3.06; N 7.22 10.36 1.96; O 6.96 10.28 3.08; N 2.60 8.96 1.83; O 2.71 9.03 2.98; N 0.61 6.52 1.17; O 0.55 6.84 2.37; N 8.20 0.78 1.20; O 8.16 0.86 2.46; N 0.12 3.96 1.83; O 0.12 4.25 2.95; N 3.48 5.27 1.83; O 3.13 5.19 2.93; N 9.55 3.02 -0.17; O 8.65 3.63 0.80; N 5.67 7.64 1.12; O 5.67 7.37 2.36; N 6.51 4.99 1.19; O 6.29 5.28 2.40; N -0.63 10.05 1.13; O -0.63 10.27 2.37"}}, {"copies": 14, "per_nm²": 11.5, "mean_of_all_copies_eV": {"rev-vdW-DF2": -1.84, "r²SCAN+rVV10": -1.86, "optB88-vdW": -1.81, "RPBE": -1.15}, "in_rev-vdW-DF2": {"copies_by_their_bonds": {"N to 2 Si": 6, "N to 1 Co": 6, "N to 1 Co and 1 Si": 1, "N to 1 Co and 2 Si; O to 1 Si": 1}, "bonds_to_the_slab_Å": {"N–Co": "1.67 to 1.91", "N–Si": "1.80 to 1.92", "O–Si": "1.71"}, "to_the_nearest_other_copy_Å": "2.16 to 3.13", "mean_bader_charge_e": -0.85, "work_function_eV": 5.9, "moment_of_the_cell_μB": 0.53, "largest_move_of_a_slab_atom_Å": 1.18, "the_last_copy_is_bonded": "N to 2 Si", "the_last_copy's_wavenumbers_cm-1": "190 219 367 455 614 1303", "structure_Å": "N 2.18 2.16 1.28; O 2.31 1.99 2.51; N 1.19 9.27 1.22; O 0.99 9.11 2.41; N 7.14 10.42 1.93; O 6.80 10.39 3.04; N -2.39 7.21 1.92; O -2.32 7.25 3.07; N 5.27 2.02 1.87; O 5.44 2.23 2.99; N 0.69 6.54 1.19; O 0.70 6.75 2.42; N 0.05 3.94 1.83; O 0.12 4.20 2.96; N 3.66 8.99 1.70; O 3.98 9.19 2.79; N 5.81 7.51 1.14; O 5.85 7.28 2.38; N 8.12 0.88 1.18; O 8.05 1.09 2.42; N 9.52 3.01 -0.20; O 8.63 3.63 0.77; N 6.53 4.95 1.19; O 6.35 5.18 2.41; N 3.49 5.22 1.86; O 3.16 5.15 2.96; N -1.13 10.32 1.17; O -1.22 10.36 2.41"}}, {"copies": 15, "per_nm²": 12.4, "mean_of_all_copies_eV": {"rev-vdW-DF2": -1.7, "r²SCAN+rVV10": -1.69, "optB88-vdW": -1.66, "RPBE": -1.0}, "in_rev-vdW-DF2": {"copies_by_their_bonds": {"N to 2 Si": 6, "N to 1 Co": 6, "N to 1 Co and 1 Si": 3}, "bonds_to_the_slab_Å": {"N–Co": "1.67 to 1.94", "N–Si": "1.78 to 1.89"}, "to_the_nearest_other_copy_Å": "1.97 to 3.02", "mean_bader_charge_e": -0.74, "work_function_eV": 6.06, "largest_move_of_a_slab_atom_Å": 0.51, "the_last_copy_is_bonded": "N to 1 Co and 1 Si", "the_last_copy's_wavenumbers_cm-1": "153 287 303 414 654 1446", "structure_Å": "N 6.12 7.61 1.20; O 6.28 7.51 2.44; N 6.60 5.06 1.14; O 6.58 5.13 2.37; N 3.61 5.06 1.83; O 3.57 4.91 2.97; N -2.18 7.22 1.83; O -1.84 7.22 2.94; N 8.77 3.86 1.26; O 8.61 3.82 2.46; N 2.87 10.28 1.37; O 2.95 10.34 2.58; N 11.22 -0.20 1.85; O 11.08 -0.40 2.97; N 8.49 1.38 1.26; O 8.63 1.41 2.50; N 5.09 1.96 1.90; O 5.30 2.00 3.03; N 0.62 5.97 1.05; O 0.74 5.32 2.16; N 2.08 2.28 1.12; O 2.23 1.98 2.33; N -0.77 10.26 1.12; O -0.88 10.59 2.33; N 0.94 8.44 1.62; O 0.98 8.46 2.78; N -0.11 3.58 1.80; O -0.23 3.01 2.81; N 3.56 8.00 1.36; O 3.63 7.95 2.57"}}, {"copies": 16, "per_nm²": 13.2, "mean_of_all_copies_eV": {"rev-vdW-DF2": -1.39, "r²SCAN+rVV10": -1.39, "optB88-vdW": -1.37, "RPBE": -0.62}, "in_rev-vdW-DF2": {"copies_by_their_bonds": {"N to 2 Si": 4, "N to 1 Co and 1 Si": 4, "N to 1 Co": 4, "N to 1 Si; O to 1 Si": 1, "N to 1 Co and 1 Si; O to 1 Si": 1, "N to 2 Co and 2 Si; O to 1 Si": 1, "N to 2 Co and 2 Si; O to 2 Si": 1}, "bonds_to_the_slab_Å": {"N–Co": "1.67 to 2.13", "N–Si": "1.73 to 2.31", "O–Si": "1.73 to 2.10"}, "to_the_nearest_other_copy_Å": "2.18 to 2.87", "mean_bader_charge_e": -0.96, "work_function_eV": 5.97, "moment_of_the_cell_μB": 0.31, "largest_move_of_a_slab_atom_Å": 0.85, "the_last_copy_is_bonded": "N to 1 Co and 1 Si", "the_last_copy's_wavenumbers_cm-1": "112 279 303 404 650 1440", "structure_Å": "N -0.19 9.54 1.29; O -0.04 9.51 2.53; N 7.44 4.10 1.30; O 7.65 3.92 2.52; N 9.84 0.08 1.49; O 9.80 0.14 2.66; N 2.39 5.90 1.58; O 2.36 6.01 2.75; N 0.34 7.06 1.31; O 0.27 7.22 2.54; N 7.97 1.59 1.24; O 7.87 1.74 2.48; N 10.23 4.00 2.37; O 10.45 4.13 3.49; N 2.85 9.42 2.05; O 3.01 9.68 3.16; N 4.80 1.78 1.83; O 4.49 1.72 2.94; N 8.64 6.89 1.84; O 8.49 6.80 2.99; N 4.96 7.81 1.63; O 6.25 8.12 1.60; N 0.81 2.76 1.50; O 2.12 3.31 1.51; N 6.21 5.99 -1.38; O 6.20 5.81 0.06; N 2.42 0.93 -1.32; O 2.30 1.19 0.12; N 4.59 4.67 1.42; O 4.51 4.57 2.63; N -2.85 10.01 1.24; O -2.80 10.05 2.45"}}], "denser_layers": "The search stopped once further copies bound over 3.5 eV more weakly than a lone one on PET-MAD. Beyond 14 in the cell further copies are unbound against NO(g) in every method, so those rows are forced packings. A real layer may saturate well before that, or take up more by rebuilding the face further.", "lower_structures": ["In rev-vdW-DF2, with 16 in the cell, a start in which two copies came within bonding distance ended 2.65 eV a cell lower, so that layer is at best metastable."], "whether_the_methods_agree_on_further_copies": {"margin_eV": 0.05, "on_each_member's_sign": {"agree": 6, "disagree": 0}, "on_each_pair's_order": {"agree": 5, "disagree": 5, "too_close_to_tell": 5}}, "doubts": ["Some of these results are doubtful; see the notes after them."], "notes_on_the_results": {"doubts": ["With 13, 14, 16 in the cell, atoms of the slab move by up to 1.2 Å, which the listed structures don't show. So those energies include a lifting of atoms or a rebuilding of the face, which wasn't searched for itself. They can lie several eV a cell above the lowest, so no further copy's energy is listed between such a row and the next."]}, "run_times": ["a search for a fragment's layers with the learned potential PET-MAD (122 atoms): 8,020 s on 16 vCPUs (Intel Xeon).", "anneals by molecular dynamics, and relaxations with a learned potential, and not DFT, 10 runs (92 to 122 atoms): 85 to 131 s each on one shared H100.", "relaxations with a learned potential, and not DFT, 10 runs (92 to 122 atoms): 1 to 4 s each on one shared H100.", "rev-vdW-DF2 relaxation of a slab in our DFT code, 42 runs (90 to 122 atoms): 25 to 473 s each on 16 vCPUs (AMD EPYC, Intel Xeon).", "rev-vdW-DF2 single point on a slab in our DFT code, with a search for lower electronic states, 12 runs (90 to 122 atoms): 59 to 2,246 s each on 16 vCPUs (AMD EPYC, Intel Xeon).", "r²SCAN+rVV10 single point on a slab in our DFT code, with a search for lower electronic states, 6 runs (90 to 120 atoms): 125 to 347 s each on 16 vCPUs (AMD EPYC, Intel Xeon).", "optB88-vdW single point on a slab in our DFT code, with a search for lower electronic states, 6 runs (90 to 120 atoms): 62 to 156 s each on 16 vCPUs (AMD EPYC, Intel Xeon).", "RPBE single point on a slab in our DFT code, with a search for lower electronic states, 6 runs (90 to 120 atoms): 38 to 76 s each on 16 vCPUs (AMD EPYC, Intel Xeon).", "rev-vdW-DF2 force constants of an adsorbate by finite differences in our DFT code, 10 runs (92 to 122 atoms): 158 to 610 s each on 16 vCPUs (AMD EPYC, Intel Xeon).", "rev-vdW-DF2 single point on a slab in our DFT code, with a search for lower electronic states (110 atoms): 319 s on 32 vCPUs (AMD EPYC).", "r²SCAN+rVV10 single point on a slab in our DFT code, with a search for lower electronic states, 5 runs (110 to 122 atoms): 354 to 1,391 s each on 32 vCPUs (AMD EPYC, Intel Xeon).", "optB88-vdW single point on a slab in our DFT code, with a search for lower electronic states, 5 runs (110 to 122 atoms): 121 to 357 s each on 32 vCPUs (AMD EPYC).", "RPBE single point on a slab in our DFT code, with a search for lower electronic states, 5 runs (110 to 122 atoms): 135 to 337 s each on 32 vCPUs (AMD EPYC, Intel Xeon)."]}